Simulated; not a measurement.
{"formula": "C10H20N6NiO8S2", "space_group": "P-1", "property": "spin–orbit splittings at the band edges", "method": {"name": "r²SCAN with spin–orbit coupling", "program": "dft", "known_error": "In our tests on 11 semiconductors with no atom heavier than tellurium, r²SCAN's split-off energies were typically 5% under the measured ones (in Carrier and Wei, arXiv:cond-mat/0403409), while its gaps are usually too narrow, and its spin splittings have had only one test against measurement (Sakano et al., arXiv:1205.3005)."}, "notes": ["The bands, and so the gap, were made self-consistent with spin–orbit coupling, with no atom moved.", "The crystal has an inversion, which with time reversal keeps every level twofold, so no band's spins are split.", "Coordinates of k are in the reciprocal axes of the conventional cell."], "caution": "The crystal's structure or ground state is in some doubt; see the notes after the results.", "structure": {"cell": {"a": 6.335, "b": 8.218, "c": 8.861, "alpha": 104.66, "beta": 107.13, "gamma": 97.92}, "sites": [["Ni", "1a", 0, 0, 0], ["C", "2i", 0.1293, 0.8864, 0.2964], ["C", "2i", 0.2555, 0.3176, 0.4777], ["C", "2i", 0.294, 0.614, 0.8867], ["C", "2i", 0.3932, 0.5271, 0.0118], ["C", "2i", 0.414, 0.428, 0.4249], ["O", "2i", 0.0425, 0.3013, 0.4144], ["O", "2i", 0.0876, 0.5384, 0.7873], ["O", "2i", 0.3418, 0.2465, 0.5832], ["O", "2i", 0.403, 0.7465, 0.8788], ["N", "2i", 0.0887, 0.1098, 0.7423], ["N", "2i", 0.1839, 0.0418, 0.8722], ["N", "2i", 0.2296, 0.831, 0.4204], ["H", "2i", 0.0324, 0.6056, 0.702], ["H", "2i", 0.1364, 0.7823, 0.4829], ["H", "2i", 0.1894, 0.1524, 0.6788], ["H", "2i", 0.2216, 0.9264, 0.8229], ["H", "2i", 0.2667, 0.4161, 1.0003], ["H", "2i", 0.3352, 0.1272, 0.9522], ["H", "2i", 0.3185, 0.4828, 0.3342], ["H", "2i", 0.3886, 0.8107, 0.4326], ["H", "2i", 0.4376, 0.6197, 0.1356], ["H", "2i", 0.5026, 0.3429, 0.3632], ["S", "2i", 0.279, 0.9581, 0.1834]], "relaxed_in": "r²SCAN+rVV10", "starting_structure": "a measured one from the Crystallography Open Database"}, "values": {"r²SCAN_gap_without_the_coupling_eV": 1.85, "r²SCAN_gap_with_the_coupling_eV": 1.84, "valence_top_at": "near k = (0.35, 0.21, −0.42)", "conduction_bottom_at": "zone-boundary point k = (0.5, 0, 0)", "valence_spin_splitting_meV": 0, "valence_spin_splitting_coefficient_α_eV_Å": 0, "conduction_spin_splitting_meV": 0, "conduction_spin_splitting_coefficient_α_eV_Å": 0}, "ground_state": {"method": "r²SCAN+rVV10", "program": "dft", "energy_above_hull_meV_per_atom": 154, "magnetic_order": "none"}, "notes_on_the_results": {"notes": ["Without the coupling, neither edge is a threefold level that lies clear of the other bands, so no split-off energy is given.", "The remaining notes are on the crystal's structure and ground state.", "Its volume ends 6% smaller than in the measured structure from which it began. The calculation leaves out thermal and zero-point expansion.", "In our tests on crystals of molecules, so narrow a gap in r²SCAN+rVV10 was typically 40 to 50% narrower than HSE06's."]}, "run_times": {"this_property": ["r²SCAN single point, 2 runs (47 atoms): 10 s (36 k-points) and 19 s (96 k-points) on 16 vCPUs (AMD EPYC).", "r²SCAN single point with band energies, 3 runs (47 atoms, 36 k-points): from 11 s (bands at 30 k-points) to 17 s (bands at 118 k-points) on 16 vCPUs (AMD EPYC), summing to 43 s.", "r²SCAN+SOC single point with band energies (47 atoms, 36 k-points, with a search for the band edges over many further k-points): 25 s on 16 vCPUs (AMD EPYC).", "Together these used 26 vCPU-minutes."]}}